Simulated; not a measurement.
{"series": "Core levels of the products of the adsorption of NF3 on Ru(0001)", "what_changes": "how the surface is ended", "about": "These values are gathered from the members' own records, and the series may have further members that aren't given here. A pair of members is compared in the methods that have both. The methods disagree on it if two put it in opposite orders, each by more than any stated margin, and it's otherwise too close to tell if one is within that margin. Signs are counted likewise. A percentage is null where the mean size is within the margin. Agreement between methods doesn't show that they're right.", "quantities": [{"quantity": "F 1s binding energy from the Fermi level, in eV", "methods_and_checks": ["Plane-wave PAW DFT in VASP 6.6.1, as the difference of total energies with and without a core hole, corrected on a surface for the hole's periodic images. Each functional takes the same structure, which r²SCAN+rVV10 in our DFT code relaxed, mostly from a learned potential's proposal. Each element's binding energies are tied to one measured line, so the functionals' agreement on their size shows little, and it's their changes between members that test them. The runs have a frozen core, and on our test molecules r²SCAN's 2p shifts of Al, Si, P and S were on average 6 to 7% larger than all-electron PySCF's, by up to 0.6 eV, and some metals' were off by as large a share or more. A small shift whose initial- and final-state parts nearly cancel can be off by a larger one. A member with unlike atoms of an element gives the sort that its note names. Unless the quantity names an element, that atom can be of another element from one member to the next, as the one that binds comes first. Outside metals each face has its own zero, its vacuum level, so a change of binding energy between faces includes that of their potentials, and spectra wouldn't show it as it stands. Members can differ in their site and coverage, and their own records have the known errors."], "members": [{"member": "bare Ru(0001)", "note": "1s of F, bonded to 3 Ru of the surface; its sort is unchecked against measurements", "r²SCAN": 683.1, "RPBE": 683.14, "PBEsol": 683.28}, {"member": "Ru(0001), with a quarter layer of O in hcp hollows (2×2)", "note": "1s of F, bonded to 3 Ru of the surface; its sort is unchecked against measurements", "r²SCAN": 683.0, "RPBE": 683.05, "PBEsol": 683.19}], "agreement": {"margin": 0.1, "all methods": {"on_each_member's_sign": {"agree": 2, "disagree": 0}, "on_each_pair's_order": {"agree": 0, "disagree": 0, "too_close_to_tell": 1}}, "RPBE against r²SCAN": {"on_each_member's_sign": {"agree": 2, "disagree": 0}, "on_each_pair's_order": {"agree": 0, "disagree": 0, "too_close_to_tell": 1}, "mean_difference": 0.045, "mean_absolute_difference_as_percent_of_the_mean_size": 0.0, "mean_absolute_difference_in_changes_between_members_as_percent_of_their_mean_size": 10.0}, "PBEsol against r²SCAN": {"on_each_member's_sign": {"agree": 2, "disagree": 0}, "on_each_pair's_order": {"agree": 0, "disagree": 0, "too_close_to_tell": 1}, "mean_difference": 0.185, "mean_absolute_difference_as_percent_of_the_mean_size": 0.0, "mean_absolute_difference_in_changes_between_members_as_percent_of_their_mean_size": 10.0}}}, {"quantity": "shift from free NF3's F bonded to N, in eV", "methods_and_checks": ["Plane-wave PAW DFT in VASP 6.6.1, as the difference of total energies with and without a core hole, corrected on a surface for the hole's periodic images. Each functional takes the same structure, which r²SCAN+rVV10 in our DFT code relaxed, mostly from a learned potential's proposal. Each element's binding energies are tied to one measured line, so the functionals' agreement on their size shows little, and it's their changes between members that test them. The runs have a frozen core, and on our test molecules r²SCAN's 2p shifts of Al, Si, P and S were on average 6 to 7% larger than all-electron PySCF's, by up to 0.6 eV, and some metals' were off by as large a share or more. A small shift whose initial- and final-state parts nearly cancel can be off by a larger one. A member with unlike atoms of an element gives the sort that its note names. Unless the quantity names an element, that atom can be of another element from one member to the next, as the one that binds comes first. Outside metals each face has its own zero, its vacuum level, so a change of binding energy between faces includes that of their potentials, and spectra wouldn't show it as it stands. Members can differ in their site and coverage, and their own records have the known errors."], "members": [{"member": "bare Ru(0001)", "note": "1s of F, bonded to 3 Ru of the surface; counted from free NF3's F bonded to N; its sort is unchecked against measurements", "r²SCAN": -6.65, "RPBE": -6.58, "PBEsol": -6.32}, {"member": "Ru(0001), with a quarter layer of O in hcp hollows (2×2)", "note": "1s of F, bonded to 3 Ru of the surface; counted from free NF3's F bonded to N; its sort is unchecked against measurements", "r²SCAN": -6.59, "RPBE": -6.52, "PBEsol": -6.28}], "agreement": {"margin": 0.1, "all methods": {"on_each_member's_sign": {"agree": 2, "disagree": 0}, "on_each_pair's_order": {"agree": 0, "disagree": 0, "too_close_to_tell": 1}}, "RPBE against r²SCAN": {"on_each_member's_sign": {"agree": 2, "disagree": 0}, "on_each_pair's_order": {"agree": 0, "disagree": 0, "too_close_to_tell": 1}, "mean_difference": 0.07, "mean_absolute_difference_as_percent_of_the_mean_size": 1.1, "mean_absolute_difference_in_changes_between_members_as_percent_of_their_mean_size": null}, "PBEsol against r²SCAN": {"on_each_member's_sign": {"agree": 2, "disagree": 0}, "on_each_pair's_order": {"agree": 0, "disagree": 0, "too_close_to_tell": 1}, "mean_difference": 0.32, "mean_absolute_difference_as_percent_of_the_mean_size": 4.8, "mean_absolute_difference_in_changes_between_members_as_percent_of_their_mean_size": null}}}, {"quantity": "N 1s binding energy from the Fermi level, in eV", "methods_and_checks": ["Plane-wave PAW DFT in VASP 6.6.1, as the difference of total energies with and without a core hole, corrected on a surface for the hole's periodic images. Each functional takes the same structure, which r²SCAN+rVV10 in our DFT code relaxed, mostly from a learned potential's proposal. Each element's binding energies are tied to one measured line, so the functionals' agreement on their size shows little, and it's their changes between members that test them. The runs have a frozen core, and on our test molecules r²SCAN's 2p shifts of Al, Si, P and S were on average 6 to 7% larger than all-electron PySCF's, by up to 0.6 eV, and some metals' were off by as large a share or more. A small shift whose initial- and final-state parts nearly cancel can be off by a larger one. A member with unlike atoms of an element gives the sort that its note names. Unless the quantity names an element, that atom can be of another element from one member to the next, as the one that binds comes first. Outside metals each face has its own zero, its vacuum level, so a change of binding energy between faces includes that of their potentials, and spectra wouldn't show it as it stands. Members can differ in their site and coverage, and their own records have the known errors."], "members": [{"member": "bare Ru(0001)", "note": "1s of N, bonded to Ru of the surface; its sort is unchecked against measurements", "r²SCAN": 396.86, "RPBE": 396.87, "PBEsol": 397.07}, {"member": "Ru(0001), with a quarter layer of O in hcp hollows (2×2)", "note": "1s of N in FN, bonded to F, and to 3 Ru of the surface; its sort is unchecked against measurements", "r²SCAN": 398.98, "RPBE": 399.05, "PBEsol": 399.3}], "agreement": {"margin": 0.1, "all methods": {"on_each_member's_sign": {"agree": 2, "disagree": 0}, "on_each_pair's_order": {"agree": 1, "disagree": 0}}, "RPBE against r²SCAN": {"on_each_member's_sign": {"agree": 2, "disagree": 0}, "on_each_pair's_order": {"agree": 1, "disagree": 0}, "mean_difference": 0.04, "mean_absolute_difference_as_percent_of_the_mean_size": 0.0, "mean_absolute_difference_in_changes_between_members_as_percent_of_their_mean_size": 2.8}, "PBEsol against r²SCAN": {"on_each_member's_sign": {"agree": 2, "disagree": 0}, "on_each_pair's_order": {"agree": 1, "disagree": 0}, "mean_difference": 0.265, "mean_absolute_difference_as_percent_of_the_mean_size": 0.1, "mean_absolute_difference_in_changes_between_members_as_percent_of_their_mean_size": 5.2}}}, {"quantity": "shift from free NF3's N bonded to 3 F, in eV", "methods_and_checks": ["Plane-wave PAW DFT in VASP 6.6.1, as the difference of total energies with and without a core hole, corrected on a surface for the hole's periodic images. Each functional takes the same structure, which r²SCAN+rVV10 in our DFT code relaxed, mostly from a learned potential's proposal. Each element's binding energies are tied to one measured line, so the functionals' agreement on their size shows little, and it's their changes between members that test them. The runs have a frozen core, and on our test molecules r²SCAN's 2p shifts of Al, Si, P and S were on average 6 to 7% larger than all-electron PySCF's, by up to 0.6 eV, and some metals' were off by as large a share or more. A small shift whose initial- and final-state parts nearly cancel can be off by a larger one. A member with unlike atoms of an element gives the sort that its note names. Unless the quantity names an element, that atom can be of another element from one member to the next, as the one that binds comes first. Outside metals each face has its own zero, its vacuum level, so a change of binding energy between faces includes that of their potentials, and spectra wouldn't show it as it stands. Members can differ in their site and coverage, and their own records have the known errors."], "members": [{"member": "bare Ru(0001)", "note": "1s of N, bonded to Ru of the surface; counted from free NF3's N bonded to 3 F; its sort is unchecked against measurements", "r²SCAN": -12.3, "RPBE": -12.14, "PBEsol": -11.88}, {"member": "Ru(0001), with a quarter layer of O in hcp hollows (2×2)", "note": "1s of N in FN, bonded to F, and to 3 Ru of the surface; counted from free NF3's N bonded to 3 F; its sort is unchecked against measurements", "r²SCAN": -10.01, "RPBE": -9.81, "PBEsol": -9.53}], "agreement": {"margin": 0.1, "all methods": {"on_each_member's_sign": {"agree": 2, "disagree": 0}, "on_each_pair's_order": {"agree": 1, "disagree": 0}}, "RPBE against r²SCAN": {"on_each_member's_sign": {"agree": 2, "disagree": 0}, "on_each_pair's_order": {"agree": 1, "disagree": 0}, "mean_difference": 0.18, "mean_absolute_difference_as_percent_of_the_mean_size": 1.6, "mean_absolute_difference_in_changes_between_members_as_percent_of_their_mean_size": 1.7}, "PBEsol against r²SCAN": {"on_each_member's_sign": {"agree": 2, "disagree": 0}, "on_each_pair's_order": {"agree": 1, "disagree": 0}, "mean_difference": 0.45, "mean_absolute_difference_as_percent_of_the_mean_size": 4.0, "mean_absolute_difference_in_changes_between_members_as_percent_of_their_mean_size": 2.6}}}, {"quantity": "shift from the substrate's own line, of a surface atom that the species has changed, in eV", "methods_and_checks": ["Plane-wave PAW DFT in VASP 6.6.1, as the difference of total energies with and without a core hole, corrected on a surface for the hole's periodic images. Each functional takes the same structure, which r²SCAN+rVV10 in our DFT code relaxed, mostly from a learned potential's proposal. Each element's binding energies are tied to one measured line, so the functionals' agreement on their size shows little, and it's their changes between members that test them. The runs have a frozen core, and on our test molecules r²SCAN's 2p shifts of Al, Si, P and S were on average 6 to 7% larger than all-electron PySCF's, by up to 0.6 eV, and some metals' were off by as large a share or more. A small shift whose initial- and final-state parts nearly cancel can be off by a larger one. A member with unlike atoms of an element gives the sort that its note names. Unless the quantity names an element, that atom can be of another element from one member to the next, as the one that binds comes first. Outside metals each face has its own zero, its vacuum level, so a change of binding energy between faces includes that of their potentials, and spectra wouldn't show it as it stands. Members can differ in their site and coverage, and their own records have the known errors."], "members": [{"member": "bare Ru(0001)", "note": "3d5/2 of surface Ru bonded to 9 Ru, and to N of the species; its sort is unchecked against measurements", "r²SCAN": 1.04, "RPBE": 0.91, "PBEsol": 0.88}, {"member": "Ru(0001), with a quarter layer of O in hcp hollows (2×2)", "note": "3d5/2 of surface Ru bonded to 9 Ru, and to F of the species; its sort is unchecked against measurements", "r²SCAN": 0.04, "RPBE": 0.05, "PBEsol": 0.08}], "agreement": {"margin": 0.1, "all methods": {"on_each_member's_sign": {"agree": 1, "disagree": 0, "too_close_to_tell": 1}, "on_each_pair's_order": {"agree": 1, "disagree": 0}}, "RPBE against r²SCAN": {"on_each_member's_sign": {"agree": 1, "disagree": 0, "too_close_to_tell": 1}, "on_each_pair's_order": {"agree": 1, "disagree": 0}, "mean_difference": -0.06, "mean_absolute_difference_as_percent_of_the_mean_size": 13.0, "mean_absolute_difference_in_changes_between_members_as_percent_of_their_mean_size": 14.0}, "PBEsol against r²SCAN": {"on_each_member's_sign": {"agree": 1, "disagree": 0, "too_close_to_tell": 1}, "on_each_pair's_order": {"agree": 1, "disagree": 0}, "mean_difference": -0.06, "mean_absolute_difference_as_percent_of_the_mean_size": 18.5, "mean_absolute_difference_in_changes_between_members_as_percent_of_their_mean_size": 20.0}}}]}